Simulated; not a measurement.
{"formula": "BaAg2SnS4", "space_group": "I222", "property": "relaxed structure and ground state", "method": {"name": "rev-vdW-DF2", "program": "VASP 6.6.1", "in_general": "The crystal is relaxed with density functional theory in VASP, a plane-wave PAW code, using rev-vdW-DF2, a nonlocal van der Waals functional, with spin. DFT starts from a learned potential's guess (PET-MAD or PET-OMat) where that lies near the starting structure, and from the starting structure too where the guess goes far. A few collinear magnetic orders are tried wherever a moment survives, and the relaxation keeps the starting symmetry unless such an order lowers it. All this is at 0 K, for perfectly ordered crystals, without zero-point energy, spin–orbit coupling or a Hubbard U. VASP gives the energies, forces and stresses, and our own optimiser moves the atoms and the cell, with the stress corrected for the finite cutoff."}, "structure": {"cell": {"a": 6.852, "b": 7.198, "c": 8.099}, "sites": [["Ag", "4i", 0, 0, 0.3124], ["Ba", "2b", 0.5, 0, 0], ["Sn", "2d", 0, 0.5, 0], ["S", "8k", 0.2045, 0.3054, 0.1727]], "relaxed_in": "rev-vdW-DF2", "starting_structure": "a measured one from the Crystallography Open Database", "before_relaxation": {"space_group": "I222", "cell": {"a": 6.854, "b": 7.127, "c": 8.117}, "sites": [["Ag", "4i", 0, 0, 0.2959], ["Ba", "2b", 0.5, 0, 0], ["Sn", "2d", 0, 0.5, 0], ["S", "8k", 0.2016, 0.3057, 0.1681]]}}, "values": {"volume_Å3_per_atom": 24.97, "density_g_per_cm3": 4.99, "formation_energy_eV_per_atom": -0.824, "band_gap_eV": 0.25, "least_direct_gap_eV": 0.79, "magnetic_order": "none"}, "measured": ["Measured at an unlisted temperature: a = 6.854 Å, b = 7.127 Å and c = 8.117 Å (Teske and Vetter, Zeitschrift für anorganische und allgemeine Chemie 427, 200, 1976; COD 1509717). The relaxed volume is 0.7% larger. In the measured cell, the relaxed fractional coordinates put every atom within 0.14 Å of its measured place."], "notes_on_the_results": {"notes": ["Relaxed BaAg₂SnS₄: space group I222, 8 atoms in the primitive cell, 24.97 Å³ per atom, 4.99 g/cm³", "Neighbours: Ag has 4 S (2 at 2.46 and 2 at 2.84 Å, the nearest two 174° apart) and 1 Ag at 3.04 Å [AgS₄, with angles of 89, 93, 133 and 174°]. Ba has 8 S (4 at 3.30 and 4 at 3.31 Å) [BaS₈ triangular dodecahedron]. Sn has 4 S at 2.43 Å [SnS₄ tetrahedron]. S has 1 Sn at 2.43 Å, 2 Ag at 2.46 and 2.84 Å and 2 Ba at 3.30 and 3.31 Å. The shortest Ag–Sn distance is 3.75 Å and Ag–Ba 3.91 Å.", "DFT ends in this structure both from the starting structure and from a learned potential's guess.", "Formation energy: −0.824 eV per atom, from fcc Ag (space group Fm-3m), bcc Ba (space group Im-3m), grey Sn (space group Fd-3m) and orthorhombic S₈ (space group Fddd).", "Magnetism: no moments survive from a start with parallel spins.", "Band gap (rev-vdW-DF2): 0.25 eV, indirect, from the zone-boundary point k = (0, 0, 1) to Γ. The least direct gap is 0.79 eV, at the zone-boundary point k = (0, 0, 1). Here k is in the reciprocal axes of the conventional cell."]}, "run_times": {"this_calculation": ["VASP, rev-vdW-DF2 single point, 5 runs (8 atoms): from 42 s (3×3×3 k-mesh, spin-polarised, light settings) to 53 s (128 k-points) on 16 vCPUs (AMD EPYC), summing to 4.0 min.", "The learned potential PET-OMat, finite-difference Hessian to precondition DFT's relaxation, 2 runs (8 atoms): 10 to 12 s each on 4 vCPUs (Intel Xeon).", "VASP, rev-vdW-DF2 relaxation, 2 runs (8 atoms): 2.4 min (4×4×4 k-mesh, 3 steps) and 2.9 min (3×3×3 k-mesh, 6 steps) on 16 vCPUs (AMD EPYC).", "VASP, rev-vdW-DF2 single point with band energies (8 atoms, 108 k-points, bands at 110 k-points): 3.4 min on 16 vCPUs (Intel Xeon).", "Together these used 3.4 vCPU-hours."]}}